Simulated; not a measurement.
{"formula": "CuAu3ZnGa", "space_group": "P2_1/m", "property": "orbital make-up of the electronic states", "method": {"name": "r²SCAN, with Löwdin's projections of the states", "program": "our DFT code", "known_error": "In our tests on 61 crystals, our DFT code and VASP agreed within 0.05 eV on a centre and 1 point on a share nine times in ten, but another choice of orbitals often changes a share by 10 to 60% of itself, and typically moves a centre by 0.1 eV, or by 0.3 for an early metal's d and 0.7 for a metal's p."}, "notes": ["Our DFT code projects the states on free atoms' orbitals, made orthogonal by Löwdin's method, and our own script averages over energy, so counts and shares are approximate.", "A shell's centre is the mean energy of the middle 80% of its filled states, over all its element's atoms, and its marks are the means around their 10% and 90% points. Its count includes its share of the bonds, so a formally empty shell has one too.", "In our tests against measurement (in arXiv:1505.05245 and arXiv:2007.11150), r²SCAN put the d states of Zn and Cd 1.6 to 3.2 eV too high.", "Energies are from the Fermi level, and states are counted down to −12 eV, or −17 for Zn 3d, Ga 4s and Ga 4p. A shell may have gaps between its marks, so its centre is a mean and needn't be a level. Weight in a distant band can pull a mark far out, and the centre too.", "Densities of states are of both spins, and are converged to about 5%, except beside narrow peaks and in dips. Those at the Fermi level are averaged over about 0.1 eV, so beside a steep edge they take in its tail.", "These states are calculated without spin–orbit coupling, which would split Au 5d."], "caution": "Some of these results are doubtful; see the notes after them.", "structure": {"cell": {"a": 6.523, "b": 3.715, "c": 8.463, "beta": 112.57}, "sites": [["Cu", "2e", -0.0049, 0.25, 0.3938], ["Au", "2e", 0.2863, 0.25, 0.18], ["Au", "2e", 0.674, 0.25, 0.0794], ["Au", "2e", 0.6805, 0.25, 0.5378], ["Zn", "2e", 0.3447, 0.25, 0.6918], ["Ga", "2e", 0.0179, 0.25, 0.8385]], "relaxed_in": "r²SCAN", "starting_structure": "a calculated one from the Alexandria database"}, "values": {"filled_shells": {"Cu 3d": {"electrons_per_atom": 9.8, "centre_eV": -2.91, "lower_mark_eV": -4.5, "upper_mark_eV": -2.1}, "Au 5d": {"electrons_per_atom": 9.7, "centre_eV": -4.96, "lower_mark_eV": -6.7, "upper_mark_eV": -3.1}, "Zn 3d": {"electrons_per_atom": 10.0, "centre_eV": -7.71, "lower_mark_eV": -8.0, "upper_mark_eV": -6.6}, "Ga 4s": {"electrons_per_atom": 1.4, "centre_eV": -6.74, "lower_mark_eV": -10.0, "upper_mark_eV": -1.0}, "Ga 4p": {"electrons_per_atom": 2.6, "centre_eV": -4.26, "lower_mark_eV": -8.1, "upper_mark_eV": -0.6}}, "states_at_the_fermi_level_per_eV_per_atom": 0.24, "mean_states_per_eV_per_atom_in_ranges_from_the_fermi_level": {"−1.5 to 0 eV": 0.31, "−0.3 to 0 eV": 0.28, "0 to 0.3 eV": 0.2, "0 to 1.5 eV": 0.25}, "shares_at_the_fermi_level_percent": {"Ga 4p": 25, "Au 5d": 14, "Ga 4s": 8, "Cu 3d": 5, "the rest": 48}, "states_at_the_fermi_level_per_eV_per_atom_of_its_element": {"Cu 3d": 0.074, "Au 5d": 0.065, "Zn 3d": 0.007, "Ga 4s": 0.12, "Ga 4p": 0.35}}, "ground_state": {"method": "r²SCAN", "program": "our DFT code", "energy_above_hull_meV_per_atom": 49, "magnetic_order": "none"}, "notes_on_the_results": {"notes": ["Within 1.5 eV of the Fermi level the density of states, per eV and atom and averaged over about 0.1 eV, is highest (0.35) at the lower end of that range. Within 1.5 eV of the Fermi level it is lowest (0.20) at +0.25 eV.", "The rest of the states lies in shells that aren't named, such as most elements' outer s, or in no orbital, as between the atoms. At the Fermi level it is so large that the named shells are a poor description. Most metals' empty p shells aren't projected on, so their neighbours' counts and shares take in part of that weight."]}, "run_times": {"this_property": ["Our DFT code, r²SCAN single point with density of states (12 atoms, 300 k-points, 1,782-point k-mesh for the density of states): 56 s on 16 vCPUs (AMD EPYC)."]}}